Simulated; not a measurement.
{"formula": "Sc2MoCr", "space_group": "P4mm", "property": "magnetic moments under pressure", "method": {"name": "r²SCAN, from cells of slightly less and more volume with the shape and atoms relaxed, at 0 K", "program": "dft", "known_error": "In our tests of r²SCAN on three strongly magnetic metals, the net moment's fall with pressure was within 12% of the measured one in two of them, but three times too small in YFe₂, and in 29 crystals whose d ln m/d ln V was 1 or more, another meta-GGA found no magnetic order in half, and typically differed by a factor of two in the rest."}, "notes": ["The remaining notes are on the crystal's structure and ground state.", "r²SCAN puts the magnetic metals Cr, Fe and Co too low in energy beside many of their compounds, so one that has been made can seem unstable, most of all where that element is among its competing phases.", "r²SCAN can give a metal moments that are too large, or that the real one lacks, and can choose the wrong order."], "structure": {"cell": {"a": 3.149, "c": 7.541}, "sites": [["Sc", "1a", 0, 0, 0], ["Sc", "1b", 0.5, 0.5, 0.3527], ["Mo", "1a", 0, 0, 0.5955], ["Cr", "1b", 0.5, 0.5, 0.7652]], "relaxed_in": "r²SCAN", "starting_structure": "a calculated one from the Alexandria database"}, "values": {"log_moment_slope_with_log_volume": 5.3, "hydrostatic_bulk_modulus_GPa": 76.2}, "ground_state": {"method": "r²SCAN", "program": "dft", "energy_above_hull_meV_per_atom": 184, "magnetic_order": "antiferromagnetic"}, "notes_on_the_results": {"notes": ["With 2% less and more volume (steps of 0.02 in ln V), and the shape and atoms relaxed, in the same magnetic order, the pressure changes by +1.61 and −1.44 GPa, which is a bulk modulus of 76.2 GPa. Each 1% of volume changes a by 0.30% and c by 0.41%.", "The integral of the spin density's size, which is 0.75 μB per atom, changes by −10.56% when squeezed and by +10.62% when stretched, so d ln m/d ln V is 5.30."]}, "run_times": {"this_property": ["r²SCAN relaxation in a fixed cell, 5 runs (8 atoms, 576 k-points, spin-polarised): from 24 s (2 steps) to 49 s (4 steps) on 16 vCPUs (Intel Xeon), summing to 3.1 min."]}}